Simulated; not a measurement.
{"formula": "KYb(C2O4)2·4H2O", "space_group": "C2/c", "property": "orbital make-up of the electronic states", "method": {"name": "r²SCAN+rVV10, with Löwdin's projections of the states", "program": "our DFT code", "known_error": "In our tests on 61 crystals, our DFT code and VASP agreed within 0.05 eV on a centre and 1 point on a share nine times in ten, but another choice of orbitals often changes a share by 10 to 60% of itself, and typically moves a centre by 0.1 eV, or by 0.3 for an early metal's d and 0.7 for a metal's p."}, "notes": ["Our DFT code projects the states on free atoms' orbitals, made orthogonal by Löwdin's method, and our own script averages over energy, so counts and shares are approximate.", "A shell's centre is the mean energy of the middle 80% of its filled states, over all its element's atoms, and its marks are the means around their 10% and 90% points. Its count includes its share of the bonds, so a formally empty shell has one too.", "Energies are from the valence-band top, and states are counted down to −12 eV, or −17 for K 3p. A shell may have gaps between its marks, so its centre is a mean and needn't be a level. Weight in a distant band can pull a mark far out, and the centre too.", "The shares of the highest filled and the lowest empty state are means over any states that are degenerate with them. Those within 0.3 eV can differ, since a flatter band nearby can outweigh that state.", "The rest of the states lies in shells that aren't named, such as most elements' outer s, or in no orbital, as between the atoms. Most metals' empty p shells aren't projected on, so their neighbours' counts and shares take in part of that weight.", "The d shell of Yb is wide enough to take in part of the neighbours' states, so its weight in the filled states can be too high.", "These states are calculated without spin–orbit coupling, which would split Yb 4f.", "The remaining notes are on the crystal's structure and ground state.", "r²SCAN binds trivalent Yb too weakly, by about 0.6 eV for each Yb atom beyond its usual error, and divalent YbCl₂ by 0.4, in our tests against measurement. It also puts Yb's filled 4f levels too high, which narrows the gap of a compound of divalent Yb or closes it.", "Beside the open 4f shell of trivalent Ce, Eu or Yb, the gap in r²SCAN+rVV10 usually opens at the 4f levels, and was 4 to 8 times too narrow in our tests on five oxides.", "With spin–orbit coupling a gap in r²SCAN+rVV10 is usually too narrow, so it needn't be nearer the real one than the gap without.", "r²SCAN+rVV10 can choose the wrong magnetic order, or give one to a crystal that really has none."], "caution": "Some of these results are doubtful; see the notes after them.", "structure": {"cell": {"a": 15.271, "b": 8.665, "c": 11.238, "beta": 132.36}, "sites": [["K", "4e", 0, 0.1265, 0.25], ["Yb", "4e", 0, 0.6274, 0.25], ["H", "8f", 0.1052, 0.1499, 0.0963], ["H", "8f", 0.1743, 0.006, 0.6667], ["H", "8f", 0.2373, 0.2604, 0.6538], ["H", "8f", 0.2476, 0.3801, 0.417], ["C", "8f", 0.0127, 0.4188, 0.0357], ["C", "8f", 0.2272, 0.167, 0.9711], ["O", "8f", 0.0144, 0.3118, 0.9616], ["O", "8f", 0.0298, 0.4068, 0.1606], ["O", "8f", 0.1182, 0.1512, 0.8571], ["O", "8f", 0.1628, 0.0932, 0.1964], ["O", "8f", 0.1961, 0.1698, 0.5844], ["O", "8f", 0.196, 0.438, 0.9549]], "relaxed_in": "r²SCAN+rVV10", "starting_structure": "a measured one from the Crystallography Open Database"}, "values": {"filled_shells": {"K 3p": {"electrons_per_atom": 6.0, "centre_eV": -10.41, "lower_mark_eV": -10.7, "upper_mark_eV": -10.2}, "Yb 5d": {"electrons_per_atom": 1.1, "centre_eV": -4.5, "lower_mark_eV": -7.5, "upper_mark_eV": -1.1}, "Yb 4f": {"electrons_per_atom": 13.0, "centre_eV": -1.22, "lower_mark_eV": -2.2, "upper_mark_eV": -0.2}, "H 1s": {"electrons_per_atom": 0.4, "centre_eV": -6.23, "lower_mark_eV": -7.0, "upper_mark_eV": -3.3}, "C 2p": {"electrons_per_atom": 1.9, "centre_eV": -6.35, "lower_mark_eV": -10.7, "upper_mark_eV": -2.7}, "O 2p": {"electrons_per_atom": 4.8, "centre_eV": -3.16, "lower_mark_eV": -6.9, "upper_mark_eV": -0.7}}, "shares_within_0.3_eV_of_the_valence_band_top_percent": {"Yb 4f": 52, "O 2p": 40, "C 2p": 4, "the rest": 4}, "shares_within_0.3_eV_of_the_conduction_band_bottom_percent": {"Yb 4f": 92, "O 2p": 6, "the rest": 1}, "shares_of_the_highest_filled_state_percent": {"O 2p": 51, "Yb 4f": 39, "C 2p": 5, "the rest": 4}, "shares_of_the_lowest_empty_state_percent": {"Yb 4f": 93, "O 2p": 5, "the rest": 1}}, "ground_state": {"method": "r²SCAN+rVV10", "program": "our DFT code", "energy_above_hull_meV_per_atom": 33, "magnetic_order": "antiferromagnetic", "kind_of_order_is_decided_in_this_method": false}, "notes_on_the_results": {"notes": ["What a shell has below the lowest energy that is counted, as in the 2s bands of N, O and F, is left out, so its count can be short. That limit may run through a band here, so the marks and centres of C 2p may depend on it.", "The highest energy at which K 3p holds most of the states is −10.12 eV, and the next band begins 2.40 eV above that.", "The remaining notes are on the crystal's structure and ground state.", "The crystal's relaxation began in space group I4_1/a with 52 atoms in the primitive cell, and didn't keep that symmetry.", "The magnetic order is undecided, since the lowest states are too close to rank with confidence.", "The gap depends on the order: in r²SCAN+rVV10 and on the same k-points, another state, with a net moment of 1.0 μB per formula unit, has a gap that is 0.13 eV narrower."]}, "run_times": {"this_property": ["Our DFT code, r²SCAN+rVV10 single point with density of states (52 atoms, 4×4×4 k-mesh, 8×8×8 k-mesh for the density of states, spin-polarised): 16 min on 16 vCPUs (AMD EPYC)."]}}